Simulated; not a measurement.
{"formula": "Ag2NpI6", "space_group": "R3", "property": "magnetic ground state among collinear orders", "method": {"name": "r²SCAN+rVV10", "program": "dft", "known_error": "On compounds of Ce, Yb and the actinides in our tests, it told rightly whether a magnet has a net moment or is an antiferromagnet in 29 of 41, and gave moments to 30 of 43 that have no magnetic order."}, "notes": ["The moments are spins alone, and a site's is that within a sphere whose radius is about 0.4 of its atom's shortest bond.", "A label such as I1 counts that element's sites, in the structure's order.", "The values with spin–orbit coupling rest on a further run, with no atom moved and the spins started along c. All the others leave it out. A small change in an actinide's spin doesn't show that the coupling matters little.", "A partly filled 5f shell has several states in r²SCAN, and a calculation can end in one that is up to 0.1 eV per atom above the lowest, with another gap and another ranking of the magnetic orders.", "The moments on neptunium are the spins alone, without the orbital moment, which opposes the spin and is usually as large or larger. The real moments on neptunium, and their order, may be quite different, or they may vanish.", "r²SCAN puts the filled 5f levels of neptunium too high and the empty ones too low, so the real gap may be much wider than r²SCAN's, as it was by 1.5 to 2 eV in our tests of three dioxides.", "The nearest spins form triangles, whose three spins can't all be opposed. So a non-collinear order, which this search leaves out, may be lower."], "caution": "Some of these results are doubtful; see the notes after them.", "values": {"magnetic_order": "antiferromagnetic", "kind_of_order_is_decided_in_this_method": false, "net_moment_μB_per_formula_unit": 0.0, "site_moments_μB": {"Np": [3.19, -3.19], "I1": [0.04, -0.04], "I2": [0.04, -0.04]}, "with_spin_orbit": {"sizes_of_spin_moments_μB": {"Np": 3.02}}, "without_it_on_the_same_k_points": {"sizes_of_spin_moments_μB": {"Np": 3.19}}, "list_of_orders": [{"order": "the ground state's order (spins opposed in 2/3 of the Np–Np pairs at 7.33 Å and 1/3 at 8.15 Å)", "energy_meV_per_magnetic_atom": -0.7}, {"order": "spins opposed in 2/3 of the Np–Np pairs at 7.33 Å and half at 8.15 Å", "energy_meV_per_magnetic_atom": -0.7}, {"order": "spins opposed in 2/3 of the Np–Np pairs at 7.33 Å and 2/3 at 8.15 Å", "energy_meV_per_magnetic_atom": -0.7}, {"order": "spins opposed in 1/3 of the Np–Np pairs at 7.33 Å and 1/6 at 8.15 Å", "energy_meV_per_magnetic_atom": -0.6}, {"order": "parallel spins", "energy_meV_per_magnetic_atom": 0}]}, "structure": {"cell": {"a": 7.332, "c": 20.896}, "sites": [["Ag", "3a", 0, 0, 0], ["Ag", "3a", 0, 0, 0.1617], ["Np", "3a", 0, 0, 0.3314], ["I", "9b", -0.0062, 0.6527, 0.0821], ["I", "9b", -0.0009, 0.3367, 0.9139]], "relaxed_in": "r²SCAN+rVV10", "starting_structure": "a calculated one from the Open Quantum Materials Database"}, "ground_state": {"method": "r²SCAN+rVV10", "program": "dft", "energy_above_hull_meV_per_atom": 9}, "notes_on_the_results": {"notes": ["By their coarse meshes of k-points, the list's energies can be several meV off.", "The lowest orders that were compared lie within 1 meV per magnetic atom of each other, so in this method the crystal would order only below about 10 K, if at all, unless other pairs of spins couple more strongly.", "The crystal's relaxation moved far from the starting structure.", "The crystal's strongest bonds, judged by their lengths, formed layers before its relaxation, and now form a three-dimensional network.", "The magnetic order is undecided, since the lowest states are too close to rank with confidence. One of them has a net moment of 3.0 μB per formula unit, and the values are for another. Spins are opposed in 2/3 of the Np–Np pairs at 7.33 Å and in 1/3 at 8.15 Å. The spins form alternating (101) layers, 6.1 Å apart. With its spins parallel, the net moment is 3.00 μB per formula unit, which counts the spin outside the spheres too.", "This is the lowest state found from 11 collinear starts. The list's distances and energies, per Np, are from rougher runs with fewer k-points, on the structure relaxed from parallel spins. With the full k-points, and relaxed only where that promised a gain, this state lies 0.4 meV per Np below parallel spins. Relaxing this order promised next to no gain, so its structure is the one to which the parallel start relaxed. The gap depends on the order: in r²SCAN+rVV10 and on the same k-points, another state, with a net moment of 3.0 μB per formula unit, has a gap that is 0.07 eV narrower. The list leaves out further states, from −0.5 up.", "The ground state's band edges weren't searched for again with spin–orbit coupling, so its gap with that may be too wide."]}}